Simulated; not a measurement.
{"formula": "Cu2MnSnTe3S", "space_group": "Cm", "property": "Mössbauer parameters", "of": {"nucleus": "119Sn"}, "method": {"name": "r²SCAN+rVV10", "program": "dft", "known_error": "In our tests its isomer shifts missed 27 measured ones by 0.12 mm/s on average, and its splittings were typically a quarter off, and too large for tin(II)."}, "notes": ["The parameters are for atoms at rest. Velocities are for the γ ray of 23.87 keV. The splitting has the sign of eQVzz, for the excited level's tabulated quadrupole moment Q of −132 mb (Stone, IAEA, INDC(NDS)-0833, 2021).", "The hyperfine field rests on the calculated magnetic order, leaves out its orbital and dipolar parts, and isn't given as a value. At Sb in Pd₂MnSb it was 15% too large (Phys. Rev. C 13, OSTI 7362589).", "The isomer shift is against CaSnO₃ or SnO₂, from the density at the nucleus by a straight line that is fitted to the measured shifts of 27 sites. How well it ranks similar crystals hasn't been tested.", "Spin–orbit coupling is left out, which can move the gradients at and beside Sn and Te. In our tests it moved some heavy elements' by next to nothing, and Bi's in Bi₂Se₃ by over half.", "The gradients are those of the magnetic state, whose order, uneven filling of the orbitals or slight distortion can give a site a gradient or an asymmetry that the structure's symmetry forbids.", "The remaining notes are on the crystal's structure and ground state.", "Without a U, the gap in r²SCAN+rVV10 of a compound with moments on an open d shell can be several times too narrow.", "r²SCAN+rVV10 can choose the wrong magnetic order, or give one to a crystal that really has none."], "structure": {"cell": {"a": 8.443, "b": 8.444, "c": 7.249, "beta": 125.16}, "sites": [["Cu", "4b", 0, 0.2249, 0], ["Mn", "2a", 0.4517, 0, 0.4487], ["Sn", "2a", 0.0016, 0, 0.4728], ["Te", "2a", 0.5978, 0, 0.1971], ["Te", "4b", 0.1274, 0.261, 0.7554], ["S", "2a", 0.1046, 0, 0.2105]], "relaxed_in": "r²SCAN+rVV10", "starting_structure": "a calculated one from the Open Quantum Materials Database"}, "values": {"sites": {"Sn": {"isomer_shift_mm_per_s": 2.03, "quadrupole_splitting_mm_per_s": -0.39, "Vzz_1e21_V_per_m2": 4.72, "asymmetry": 0.23, "Vzz_axis": "towards a neighbouring S", "contact_hyperfine_field_T": null}}}, "ground_state": {"method": "r²SCAN+rVV10", "program": "dft", "energy_above_hull_meV_per_atom": 84, "magnetic_order": "antiferromagnetic"}, "notes_on_the_results": {"notes": ["At Sn the calculation gives a contact hyperfine field of size 0.1 T.", "By Löwdin's projections, Sn's valence shell holds 1.41 s and 2.17 p electrons, of which the p orbital along the axis of Vzz holds 0.66 electrons, and the two across it 0.75 each on average. These counts move charge from anions to cations, so they compare only between sites with like neighbours, and to about 0.03 electron. In our tests an imbalance of under 0.2 electron followed the gradient poorly. In a few test crystals an s electron was worth about +3.6 mm/s of shift, and a p electron −0.4."]}, "run_times": {"this_property": ["r²SCAN+rVV10 single point with electric field gradients (16 atoms, 210 k-points, spin-polarised): 2.0 min on 16 vCPUs (AMD EPYC).", "r²SCAN+rVV10 single point (16 atoms, 210 k-points, spin-polarised): 3.0 min on 16 vCPUs (AMD EPYC).", "Together these used 81 vCPU-minutes."]}}